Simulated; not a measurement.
{"material": "amorphous Zn₅₉In₂₂Sn₁₂Ga₇ oxide", "family": "amorphous oxide semiconductors", "design": {"base": "Zn", "second": "Sn", "second_percent": 12, "third": "In", "third_percent": 22, "fourth": "Ga", "fourth_percent": 7}, "nominal_atomic_percent": {"Ga": 3.09, "In": 9.71, "O": 55.85, "Sn": 5.3, "Zn": 26.05}, "method": "One cell of this glass, which learned potentials quenched from the melt and DFT then relaxed. One cell's values scatter about the glass's. Springs kept the hot anions from pairing. So fast a quench leaves more disorder than a real glass has, and the composition may really crystallise or unmix. VASP then calculated the cells in r²SCAN+rVV10 at one k-point, without spin. A cell counts as relaxed if no force is over 0.15 eV/Å. A learned potential proposes how the ions follow a strain or a field, and directions in which it slides are pinned. That can leave one cell's modulus a fifth too high. The moduli are Voigt's averages, an upper bound. Neighbours are counted within 1.32 times the cation's usual distance to its three nearest anions, and their means are over the cations. The mean bond length averages each kind of bond's median. The formation energy is from the elements' crystals and molecules, whose runs had their own cutoff and k-meshes, with no correction. The electrons' responses are plain r²SCAN's. ε∞ is from our DFT code, by perturbation theory on a 3×3×3 mesh, with the cells as VASP had relaxed them. The ions' part of κ is VASP's, with Born charges from a finite field at one k-point. The spectrum is VASP's, of independent electrons on a 3×3×3 mesh, with the empty bands raised by HSE06's shift. Tauc's line is fitted where α is 30,000 to 200,000 per cm, and no gap is given where it ends well below the cells' lowest transitions. The index is at 633 nm, from our DFT code's ε∞, with that spectrum's dispersion.", "check_against_measurements": {"summary": "Against measurements on dense films and bulk glasses of oxides and oxynitrides, this method's mean error, and its root-mean-square error in a change, were: density 1% low and 5% (45 cases); Young's modulus 18% low and 21% (29 cases); index 1% high and 3% (34 cases); dielectric constant κ 3% low and 37% (76 cases); Tauc gap 13% low and 23% (31 cases, and 1 with no value). Over amorphous materials of all sorts, they were 1% high and 2% for 50 bond lengths, and 1% high and 13% for 53 coordination numbers. No formation energy or thermal conductivity was compared. Those cases had ε∞ from VASP's finite field at one k-point, so the index and κ with our DFT code's ε∞ haven't been compared with measurements.", "properties": {"density": {"bar": "met", "least_change_taken_as_resolved": "12%"}, "Young's modulus": {"bar": "missed, with an error in a change of 21% (23% among films), against a bar of 11% and 64% for predicting no change", "least_change_taken_as_resolved": "26%"}, "refractive index": {"bar": "missed, with an error in a change of 4.1% among films, against a bar of 3.5% and 19% for predicting no change", "least_change_taken_as_resolved": "7%"}, "dielectric constant κ": {"bar": "missed, with an error in a change of 37% (45% among films), against a bar of 15% and 90% for predicting no change", "least_change_taken_as_resolved": "57%"}, "mean bond length": {"bar": "missed, with an error in a change of 2.7% among films, against a bar of 2% and 22% for predicting no change", "least_change_taken_as_resolved": "4%"}, "mean coordination number": {"bar": "missed, with an error in a change of 13% (15% among films), against a bar of 10% and 69% for predicting no change", "least_change_taken_as_resolved": "17%"}}}, "atoms_in_the_cell": {"Ga": 3, "In": 11, "O": 57, "Sn": 5, "Zn": 26}, "density_g_per_cm3": 6.013, "youngs_modulus_gpa": 86.182, "mean_coordination": 4.689, "mean_bond_length_angstrom": 2.038, "formation_energy_ev_per_atom": -1.648, "static_dielectric_constant": 14.379, "refractive_index": 2.144, "bulk_modulus_gpa": 76.176, "shear_modulus_gpa": 32.858, "electronic_dielectric_constant": 4.303, "hse06_gap_between_levels_at_gamma_ev": 2.203, "failures": [], "structure_from_the_learned_potential": {"cubic_cell_side_angstrom": 10.901, "positions_angstrom": {"Ga": [[1.925, 8.692, 10.603], [9.478, 8.715, 1.962], [9.613, 8.964, 9.625]], "In": [[4.18, 9.823, 5.413], [4.093, 9.42, 1.544], [7.62, 3.862, 5.696], [9.443, 6.721, 4.182], [7.667, 5.774, 9.118], [10.869, 6.081, 9.918], [1.806, 6.024, 2.0], [3.395, 4.801, 8.44], [0.359, 3.009, 1.638], [10.885, 0.792, 9.188], [1.451, 8.565, 3.967]], "O": [[2.288, 0.296, 8.089], [9.47, 2.841, 5.98], [10.703, 9.32, 4.936], [3.41, 6.013, 6.714], [2.383, 6.722, 3.98], [9.468, 4.554, 9.654], [10.826, 5.765, 5.569], [0.27, 8.049, 10.436], [4.036, 5.619, 10.136], [2.972, 9.923, 3.462], [5.142, 9.106, 10.394], [4.672, 0.484, 1.595], [8.099, 7.836, 2.994], [7.353, 0.426, 0.117], [10.527, 9.79, 8.01], [6.672, 5.02, 2.032], [10.814, 7.583, 2.673], [9.284, 2.656, 1.136], [4.604, 2.786, 3.857], [5.006, 9.726, 7.379], [9.555, 10.457, 2.575], [2.075, 1.95, 2.392], [5.797, 4.804, 5.308], [10.134, 10.508, 10.649], [5.322, 0.91, 9.396], [1.054, 2.041, 10.709], [1.636, 3.523, 5.479], [2.36, 8.841, 5.992], [3.862, 5.253, 2.331], [6.495, 2.242, 6.367], [0.967, 4.881, 0.461], [5.148, 7.868, 4.993], [5.963, 10.514, 4.393], [6.788, 2.137, 2.195], [8.902, 1.773, 8.897], [8.518, 7.601, 5.915], [3.541, 1.015, 5.578], [10.349, 2.082, 3.518], [8.679, 10.843, 5.691], [8.308, 4.895, 7.347], [2.562, 7.927, 1.257], [6.604, 3.424, 10.366], [6.025, 6.848, 8.024], [6.579, 6.469, 10.677], [0.94, 0.724, 5.491], [5.458, 8.044, 2.31], [2.735, 10.39, 10.788], [1.311, 5.178, 8.565], [0.609, 4.559, 3.05], [0.571, 2.454, 8.029], [9.358, 7.179, 8.772], [8.794, 4.626, 3.975], [3.636, 3.051, 7.447], [7.852, 9.624, 8.747], [2.963, 8.437, 9.054], [4.094, 2.881, 0.528], [8.573, 8.436, 0.384]], "Sn": [[10.116, 0.321, 4.401], [5.809, 1.762, 0.382], [3.979, 10.352, 9.038], [10.66, 3.753, 4.683], [2.088, 1.952, 6.768]], "Zn": [[7.322, 0.669, 8.933], [1.098, 10.035, 6.786], [8.471, 3.053, 10.355], [8.022, 3.619, 2.334], [2.759, 1.334, 0.614], [1.976, 5.475, 5.473], [9.598, 6.357, 7.002], [6.575, 8.639, 7.772], [9.292, 9.222, 6.57], [9.596, 3.315, 7.862], [9.045, 0.682, 1.047], [5.37, 4.749, 0.404], [2.453, 0.944, 3.945], [6.98, 6.915, 1.586], [5.527, 4.463, 3.424], [5.38, 6.402, 6.251], [1.128, 3.59, 9.643], [4.289, 6.905, 3.437], [2.817, 7.657, 7.379], [5.535, 1.159, 3.257], [4.732, 2.8, 5.824], [7.003, 9.432, 10.722], [6.978, 0.639, 5.675], [6.589, 8.698, 3.888], [3.451, 3.334, 2.366], [4.95, 7.257, 9.805]]}}, "structure_relaxed_by_dft": {"cubic_cell_side_angstrom": 10.891, "positions_angstrom": {"Ga": [[1.917, 8.684, 10.589], [9.489, 8.716, 1.948], [9.59, 8.951, 9.616]], "In": [[4.179, 9.81, 5.41], [4.09, 9.418, 1.538], [7.611, 3.85, 5.687], [9.43, 6.733, 4.188], [7.641, 5.727, 9.119], [10.858, 6.074, 9.9], [1.81, 6.024, 1.995], [3.397, 4.785, 8.444], [0.364, 2.998, 1.639], [0.002, 0.784, 9.183], [1.451, 8.55, 3.976]], "O": [[2.271, 0.293, 8.091], [9.455, 2.826, 5.961], [10.68, 9.299, 4.937], [3.423, 5.984, 6.711], [2.391, 6.712, 3.976], [9.475, 4.533, 9.637], [10.815, 5.774, 5.568], [0.256, 8.033, 10.437], [4.014, 5.625, 10.135], [2.973, 9.907, 3.457], [5.128, 9.107, 10.383], [4.676, 0.491, 1.587], [8.106, 7.846, 2.994], [7.344, 0.433, 0.122], [10.511, 9.777, 8.01], [6.678, 5.04, 2.033], [10.819, 7.569, 2.671], [9.279, 2.661, 1.143], [4.59, 2.783, 3.856], [5.021, 9.73, 7.368], [9.571, 10.46, 2.575], [2.077, 1.945, 2.386], [5.793, 4.791, 5.298], [10.135, 10.496, 10.65], [5.314, 0.919, 9.383], [1.044, 2.034, 10.699], [1.627, 3.515, 5.478], [2.364, 8.825, 5.987], [3.874, 5.251, 2.315], [6.484, 2.246, 6.391], [0.961, 4.875, 0.458], [5.155, 7.865, 4.994], [5.955, 10.504, 4.39], [6.765, 2.169, 2.19], [8.905, 1.75, 8.882], [8.475, 7.596, 5.915], [3.541, 1.007, 5.581], [10.347, 2.083, 3.514], [8.654, 10.827, 5.675], [8.285, 4.877, 7.339], [2.566, 7.916, 1.253], [6.606, 3.444, 10.342], [6.008, 6.823, 8.028], [6.576, 6.472, 10.664], [0.939, 0.711, 5.487], [5.459, 8.052, 2.303], [2.727, 10.385, 10.778], [1.322, 5.194, 8.549], [0.624, 4.556, 3.045], [0.567, 2.453, 8.018], [9.326, 7.156, 8.771], [8.787, 4.638, 3.975], [3.627, 3.037, 7.453], [7.839, 9.612, 8.734], [2.949, 8.443, 9.033], [4.087, 2.893, 0.518], [8.554, 8.424, 0.383]], "Sn": [[10.107, 0.326, 4.406], [5.801, 1.776, 0.374], [3.975, 10.346, 9.022], [10.649, 3.761, 4.676], [2.081, 1.943, 6.76]], "Zn": [[7.308, 0.667, 8.916], [1.097, 10.005, 6.79], [8.476, 3.029, 10.338], [8.027, 3.638, 2.324], [2.757, 1.333, 0.606], [1.998, 5.458, 5.462], [9.578, 6.35, 7.003], [6.585, 8.606, 7.731], [9.272, 9.213, 6.569], [9.587, 3.301, 7.846], [9.039, 0.686, 1.047], [5.351, 4.768, 0.425], [2.46, 0.936, 3.935], [6.991, 6.932, 1.579], [5.535, 4.45, 3.412], [5.384, 6.392, 6.243], [1.104, 3.597, 9.636], [4.296, 6.905, 3.433], [2.82, 7.625, 7.37], [5.531, 1.159, 3.258], [4.719, 2.808, 5.82], [6.988, 9.428, 10.708], [6.948, 0.632, 5.7], [6.598, 8.695, 3.889], [3.441, 3.338, 2.366], [4.937, 7.257, 9.802]]}}, "run_times": ["r²SCAN response to a field in our DFT code, 4 runs (95 to 102 atoms): 27 to 41 s each on one H100."]}